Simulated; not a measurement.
{"formula": "LaAuGe", "space_group": "P6_3mc", "property": "pair of antisites", "of": {"defect": "Au and Ge on each other's sites", "charge": 0}, "method": {"name": "r²SCAN supercell, relaxed in a fixed cell", "program": "dft", "known_error": "It wasn't checked against measurement; in our tests larger cells changed it by up to 0.52 eV, and may change it by more where the two atoms aren't neighbours or leave their sites."}, "notes": ["Two nearby atoms of unlike elements, from among Au, Ge and La, were exchanged in a supercell of 48 atoms that repeats every 11.3 Å, and all atoms were relaxed in the fixed cell.", "The values leave out spin–orbit coupling."], "structure": {"cell": {"a": 4.484, "c": 8.246}, "sites": [["La", "2a", 0, 0, 0], ["Au", "2b", "1/3", "2/3", 0.2392], ["Ge", "2b", "1/3", "2/3", 0.7705]], "relaxed_in": "r²SCAN", "starting_structure": "a measured one from the Crystallography Open Database"}, "values": {"energy_to_exchange_two_nearby_atoms_eV": 0.79}, "ground_state": {"method": "r²SCAN", "program": "dft", "energy_above_hull_meV_per_atom": 0, "magnetic_order": "none"}, "notes_on_the_results": {"notes": ["The cheapest pair that stays exchanged is Au–Ge (2.60 Å), whose exchange takes 0.79 eV.", "The mean distance to the atoms that were nearest to each site goes from 2.60 to 2.56 Å with Ge on Au's site (2 Ge and 1 Au) and from 2.60 to 2.68 Å with Au on Ge's site (1 Ge and 2 Au, which end at 2.56 to 2.74 Å).", "A learned potential (PET-OMat) gave DFT its first guesses, and found no other low minimum by pushing the atoms around this pair, leaving aside any in which it goes back. Also relaxed: Au–La (5.61 Å) from a pushed guess, 4.60 eV higher; Au–La (5.54 Å) from a pushed guess, 4.60 eV higher; Au–La (5.61 Å) from its first guess, 4.73 eV higher; Au–La (5.54 Å) from its first guess, 4.93 eV higher; Ge–La (5.51 Å), 4.95 eV higher; Ge–La (5.64 Å), 4.95 eV higher. Part of that comparison is only on the relaxation's coarser k-points. Au–La (3.37 Å), Au–La (3.25 Å), Ge–La (3.21 Å) and Ge–La (3.42 Å) don't count, since on relaxing one of the two atoms goes back to its own site. Au–La (5.54 Å), which is much dearer, fails a check, so its own energy is unsure. One La lies 6.1 Å away, about as far as the supercell reaches, yet its bond to one Ge, which is 5.2 Å from the defect, goes from 3.21 to 3.46 Å. So the distortion may be that of the defect and its copies together, and a lone one's may differ."]}, "run_times": {"this_property": ["The learned potential PET-OMat, relaxations of a supercell with an antisite pair, 2 runs (48 atoms): 34 s (5 defect positions) and 62 s (4 defect positions) on 16 vCPUs (AMD EPYC).", "r²SCAN relaxation in a fixed cell, 13 runs (48 atoms, 16 k-points): from 65 s (6 steps) to 5.0 min (19 steps) on 16 vCPUs (AMD EPYC), summing to 33 min.", "r²SCAN single point, 2 runs (6 atoms): 5 s (128 k-points) and 44 s (1,000 k-points) on 4 vCPUs (AMD EPYC).", "r²SCAN single point, 5 runs (48 atoms, 5×5×5 k-mesh): 2.7 to 4.5 min each on 16 vCPUs (AMD EPYC), summing to 19 min.", "Together these used 14 vCPU-hours.", "Its runs, timed or not, include those on the perfect crystal."]}}